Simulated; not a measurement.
{"formula": "Ba4AuGa", "space_group": "P4/mmm", "property": "plasma frequency and Fermi velocity", "method": {"name": "r²SCAN+rVV10", "program": "The DFT code and BoltzTraP2 26.3.1", "known_error": "In our tests on 28 metals, its plasma frequencies missed the measured ones by 13% in the median and were mostly too high, most of all in the magnets Fe and FeSn, at 1.7 and 2.6 times the measured."}, "notes": ["BoltzTraP2 interpolated the bands from 225 irreducible k-points. The sums over the Fermi surface are at 300 K, without spin–orbit coupling. The plasma frequency is Drude's, unscreened. All electrons are taken to have one mean free path λ, which isn't calculated. Correlations that make electrons heavier are left out.", "These are the figures of the magnetic order that is given, and can change much with that order.", "The remaining notes are on the crystal's structure and ground state.", "r²SCAN+rVV10 can give a metal moments that are too large, or that the real one lacks, and can choose the wrong order."], "structure": {"cell": {"a": 4.055, "c": 15.345}, "sites": [["Ba", "2g", 0, 0, 0.375], ["Ba", "2h", 0.5, 0.5, 0.1213], ["Au", "1a", 0, 0, 0], ["Ga", "1d", 0.5, 0.5, 0.5]], "relaxed_in": "r²SCAN+rVV10", "starting_structure": "a calculated one from the Alexandria database"}, "values": {"plasma_frequency_eV": 2.61, "rms_fermi_velocity_1e5_m_per_s": 3.87, "resistivity_times_mean_free_path_1e-16_ohm_m2": 30.5, "lowest_plasma_frequency_eV": 1.19, "highest_plasma_frequency_eV": 3.08, "resistivity_times_mean_free_path_along_best_axis_1e-16_ohm_m2": 22.4, "resistivity_times_mean_free_path_along_worst_axis_1e-16_ohm_m2": 110, "spin_polarisation_of_current_percent": 6}, "ground_state": {"method": "r²SCAN+rVV10", "program": "dft", "energy_above_hull_meV_per_atom": 15, "magnetic_order": "ferromagnetic"}, "notes_on_the_results": {"notes": ["The plasma frequency is 3.08 eV in the ab plane and 1.19 along c, with a root mean square of 2.61.", "The resistivity times λ is 22.4 × 10⁻¹⁶ Ω m² in the ab plane and 110 along c, with a harmonic mean of 30.5.", "The mean plasma frequency is 1.90 eV for the majority spin and 1.78 eV for the minority spin, which add in squares. In these sums the two spins have 0.27 and 0.46 states per eV and atom, with root-mean-square velocities of 4.63 and 3.34 × 10⁵ m/s. With one relaxation time, the current's spin polarisation is 6%, in favour of the majority spin."]}, "run_times": {"this_property": ["r²SCAN+rVV10 single point with band energies, 5 runs (6 atoms, 392 k-points, spin-polarised): from 20 s (bands at 44 k-points) to 46 s (bands at 320 k-points) on 16 vCPUs (AMD EPYC), summing to 2.8 min.", "BoltzTraP2, band interpolation and Boltzmann transport, 3 runs (6 atoms): from 4 s (11 bands, 44 irreducible k-points) to 4 s (10 bands, 225 irreducible k-points) on 4 vCPUs (AMD EPYC), summing to 12 s.", "Together these used 45 vCPU-minutes."]}}